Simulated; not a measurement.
{"formula": "MgZn(SO4)2", "space_group": "P2_1/c", "property": "Seebeck coefficient against doping and temperature", "of": {"carriers": "electrons"}, "method": {"name": "Boltzmann equation at a constant relaxation time, on r²SCAN's bands with spin–orbit coupling", "program": "The DFT code and BoltzTraP2 26.3.1", "known_error": "In our only tests with gaps over 1 eV in r²SCAN, on three oxides and TiCoSb, whose gaps reach 2.2 eV, it fell short of all 14 measured coefficients, typically by a third. Our checks add no k-points between the lines that a note describes, so a value can occasionally be off by several times what they show, above all where many bands cross near an edge, as in a supercell."}, "notes": ["Each mass is that of one parabolic band with as many electrons and the same conductivity or Seebeck coefficient.", "The values without an axis are for grains of all orientations side by side. In so low a symmetry the axes are the conductivity's principal ones, which are found anew at each doping and temperature.", "While one sign of carrier conducts, the coefficient depends on how the relaxation time changes with energy, and not on its length. The second set of values has scattering in proportion to the density of states, which in doped crystals missed measurements by more, nearly always falling short, and sometimes had the wrong sign.", "The highest power factor is sought among the dopings of 10¹⁷ to 10²¹ per cm³ that give the coefficient the carriers' own sign, and leave the Fermi level within 0.5 eV of the gap.", "Doping only moves the Fermi level in the static crystal's bands, which is crude at 10²¹ per cm³. Phonon drag and polarons are left out, and whether the crystal can be so doped or so heated isn't calculated.", "The remaining notes are on the crystal's structure and ground state.", "The gap in r²SCAN is typically 20 to 30% too narrow, by our tests."], "values": {"net_doping_per_cm3": [1e+18, 1e+19, 1e+20, 1e+21], "seebeck_coefficient_microvolt_per_K": {"300 K": [-417, -226, -76, null], "600 K": [-508, -312, -135, null], "900 K": [-562, -365, -180, null]}, "seebeck_coefficient_with_scattering_by_density_of_states_microvolt_per_K": {"300 K": [-372, -184, -49, null], "600 K": [-459, -265, -95, null], "900 K": [-510, -314, -132, null]}, "seebeck_coefficient_by_axis_microvolt_per_K": {"best conducting": {"300 K": [-418, null, null, null], "600 K": [-509, -313, -137, null], "900 K": [-565, -368, -183, null]}, "second": {"300 K": [null, -226, -76, null], "600 K": [-509, -313, -136, null], "900 K": [-564, -367, -182, null]}, "third": {"300 K": [-416, -224, -73, null], "600 K": [-505, -309, -131, null], "900 K": [-556, -358, -171, null]}}, "conductivity_over_relaxation_time_1e18_per_ohm_m_s": {"300 K": [0.051, 0.5, 4.8, null], "600 K": [0.049, 0.49, 4.7, null], "900 K": [0.047, 0.47, 4.6, null]}, "conductivity_over_relaxation_time_by_axis_1e18_per_ohm_m_s": {"best conducting": {"300 K": [0.058, null, 5.6, null], "600 K": [0.056, 0.56, 5.5, null], "900 K": [0.055, 0.55, 5.4, null]}, "second": {"300 K": [null, 0.53, 5.2, null], "600 K": [0.052, 0.52, 5.1, null], "900 K": [0.051, 0.5, 4.9, null]}, "third": {"300 K": [0.04, 0.4, 3.7, null], "600 K": [0.038, 0.38, 3.6, null], "900 K": [0.036, 0.35, 3.4, null]}}, "fermi_level_above_the_conduction_band_bottom_eV": {"300 K": [-0.06, 0.01, 0.13, null], "600 K": [-0.17, -0.05, 0.12, null], "900 K": [-0.31, -0.13, 0.09, null]}, "conductivity_mass_in_electron_masses": {"300 K": [0.56, 0.56, 0.58, null], "600 K": [0.58, 0.58, 0.6, null], "900 K": [0.6, 0.6, 0.62, null]}, "seebeck_mass_in_electron_masses": {"300 K": [0.55, 0.55, 0.56, null], "600 K": [0.56, 0.56, 0.57, null], "900 K": [0.57, 0.57, 0.58, null]}, "highest_power_factor_over_relaxation_time_1e10_W_per_m_K2_s": {"300 K": 3.1, "600 K": 8.6, "900 K": 15}, "doping_at_that_power_factor_per_cm3": {"300 K": 4e+19, "600 K": 1e+20, "900 K": 2e+20}, "seebeck_coefficient_at_that_power_factor_microvolt_per_K": {"300 K": -130, "600 K": -133, "900 K": -135}, "gap_of_these_bands_eV": 5.55}, "structure": {"cell": {"a": 4.77, "b": 8.606, "c": 8.081, "beta": 124.26}, "sites": [["Mg", "2a", 0, 0, 0], ["Zn", "2d", 0.5, 0, 0.5], ["S", "4e", 0.2817, 0.1784, 0.7535], ["O", "4e", -0.0063, 0.1248, 0.7611], ["O", "4e", 0.2334, 0.1218, 0.5674], ["O", "4e", 0.2898, 0.1473, 0.2461], ["O", "4e", 0.399, 0.6276, 0.5671]], "relaxed_in": "r²SCAN", "starting_structure": "a guess, made by putting other elements into another crystal's structure, and relaxing or resizing it with learned potentials"}, "ground_state": {"method": "r²SCAN", "program": "dft", "energy_above_hull_meV_per_atom": 2, "magnetic_order": "none"}, "notes_on_the_results": {"notes": ["The bands have a gap of 5.55 eV, against a gap of 5.55 eV without spin–orbit coupling.", "Within 0.3 eV of their bottom, the conduction bands have minima at Γ (one valley).", "The sums count the calculated bands' states within 1.2 eV of the band edges, with BoltzTraP2's limit on the Fermi function's argument (fd._FD_XMAX) set to 60. For the second set, our script finds the mean squared velocity at each energy in bins of 0.005 meV, on up to eight randomly shifted k-meshes.", "BoltzTraP2 interpolated the bands from 702 k-points that symmetry leaves distinct, and misses further points near the edges by about 1 meV. The crystal's lattice planes lie up to 8.6 Å apart, so each k-point near a band edge was put on a line of 12 across the zone, at right angles to those planes. As a check, the sums were repeated with lines of half as many, and with a Fourier series that is smoother from one line to the next, each time with other random shifts. That changes the given tables of Seebeck coefficients and conductivities by 5% or less, with a coefficient's size taken as at least 86 μV/K and at most 500. Any that it changes by over 5%, or doesn't give, is null, as is an axis's coefficient wherever its conductivity is. So is any mass or power factor that rests on one, or itself changes by over 10%, or whose best doping isn't settled.", "A Seebeck coefficient is also null where the Fermi level would lie over 0.5 eV beyond the gap, which wasn't calculated."]}, "run_times": {"this_property": ["r²SCAN+SOC single point with band energies, 3 runs (24 atoms, 36 k-points): from 24 s (bands at 52 k-points) to 65 s (bands at 190 k-points) on 16 vCPUs (AMD EPYC), summing to 2.0 min.", "r²SCAN+SOC single point with band energies, 2 runs (24 atoms, 36 k-points): 3.5 min (bands at 233 k-points) and 3.5 min (bands at 232 k-points) on 16 vCPUs (Intel Xeon).", "BoltzTraP2, band interpolation and Boltzmann transport, 3 runs (24 atoms, 14 bands): from 20 s (702 irreducible k-points) to 22 s (432 irreducible k-points) on 4 vCPUs (Intel Xeon), summing to 64 s.", "BoltzTraP2, band interpolation and search for valleys (24 atoms, 14 bands, 243 irreducible k-points): 2 s on 4 vCPUs (Intel Xeon).", "Together these used 2.5 vCPU-hours."]}}